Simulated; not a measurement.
{"formula": "Tl3U2VS6", "space_group": "C2/m", "property": "band gap", "method": {"name": "HSE06, without phonons or spin–orbit coupling", "program": "dft", "known_error": "We have no test on such magnets, and in our tests on four magnetic dioxides of actinides HSE06 missed the measured gap by 0.3 eV on average."}, "notes": ["Spin–orbit coupling, which is left out, may narrow or close this gap.", "In our tests on 202 insulators with thallium, it took 0.15 eV off the gap in the median, and up to 1.0.", "HSE06 can open a false gap in a magnetic chalcogenide, pnictide or intermetallic compound of V, Cr, Fe, Co or Ni that is really a metal, or make a real gap far too wide: in one of our tests three times the measured one.", "HSE06 with spin–orbit coupling isn't set up here for magnets.", "Coordinates of k are in the reciprocal axes of the conventional cell.", "The remaining notes are on the crystal's structure and ground state.", "A partly filled 5f shell has several states in r²SCAN, and a calculation can end in one that is up to 0.1 eV per atom above the lowest, with another gap and another ranking of the magnetic orders.", "The ground state's moments on uranium are the spins alone, without the orbital moments that spin–orbit coupling brings. The real moments on uranium, and their order, may be quite different, or they may vanish.", "r²SCAN puts the filled 5f levels of uranium too high and the empty ones too low, so the real gap may be much wider than r²SCAN's.", "The ground state's two gaps alone don't show whether spin–orbit coupling has inverted the bands.", "r²SCAN can choose the wrong magnetic order, or give one to a crystal that really has none."], "caution": "The crystal's structure or ground state is in some doubt; see the notes after the results.", "structure": {"cell": {"a": 6.925, "b": 11.734, "c": 7.861, "beta": 106.83}, "sites": [["Tl", "2a", 0, 0, 0], ["Tl", "4g", 0, 0.3315, 0], ["U", "4h", 0, 0.1676, 0.5], ["V", "2d", 0, 0.5, 0.5], ["S", "4i", 0.2461, 0, 0.6958], ["S", "8j", 0.221, 0.3419, 0.6934]], "relaxed_in": "r²SCAN", "starting_structure": "a calculated one from the Alexandria database"}, "values": {"band_gap_eV": 0.47, "gap_type": "direct", "valence_top_at": "zone-boundary point k = (0, 1, 0)", "conduction_bottom_at": "zone-boundary point k = (0, 1, 0)", "least_direct_gap_eV": 0.47, "band_gap_with_spin_orbit_eV": null}, "ground_state": {"method": "r²SCAN", "program": "dft", "energy_above_hull_meV_per_atom": 45, "band_gap_eV": 0.15, "band_gap_with_spin_orbit_eV": 0.08, "magnetic_order": "ferromagnetic", "kind_of_order_is_decided_in_this_method": false}, "notes_on_the_results": {"notes": ["Both edges belong to the majority spin.", "The remaining notes are on the crystal's structure and ground state.", "The magnetic order is undecided, since the runs disagree on how the lowest states rank.", "The magnetic order is in doubt, since the runs that ranked the orders may have filled the orbitals differently."]}, "run_times": {"this_property": ["HSE06 single point with band energies, 3 runs (12 atoms, 3×3×3 k-mesh, spin-polarised): from 7.2 min to 13 min (both of those: bands at 7 k-points) on 16 vCPUs, summing to 31 min.", "PBEsol+U single point, with its SCF unconverged (12 atoms, 12 k-points, spin-polarised): 30 s on 4 vCPUs (AMD EPYC).", "PBEsol+U single point, 2 runs (12 atoms, 12 k-points, spin-polarised): 52 to 92 s each on 4 vCPUs (AMD EPYC).", "PBEsol+U search for the lowest filling of the orbitals (12 atoms, 12 k-points, spin-polarised, light settings): 3.4 min on 4 vCPUs (AMD EPYC).", "Together these used 8.6 vCPU-hours."]}}